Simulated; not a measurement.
{"material": "amorphous Al₂O₃", "defect": "Na in place of Al", "method": "These results are calculated by density functional theory, in the hybrid HSE06 unless a key names another functional. The film is modelled by 6 periodic cells, with no surface, which were chosen from 8 for a low energy and a wide gap. First the learned potential PET-MAD-S 1.6 quenched them from the melt at about 60 K/ps, with springs to keep hot anions from pairing. r²SCAN then aged each by keeping whichever of over 100 local disturbances lowered it, and r²SCAN+rVV10 relaxed it to zero stress. Plain r²SCAN then relaxed its atoms once more. Each site is a random Al atom of a cell. The film only relaxes about the defect, and isn't melted or annealed with it, so an impurity that was there during growth may be bonded otherwise. Our plane-wave PAW DFT code relaxed each charge at fixed volume and spin, first in r²SCAN (500 eV) from distorted starts and from the neighbouring charges' structures, and then in HSE06 (450 eV) from the best of those, at the k-point (¼, ¼, ¼), with Γ too for the band edges. Spin–orbit coupling and zero-point motion are left out. Charged cells have Kumagai and Oba's correction, and vertical levels that of Gake et al., both in our own code, with the film's dielectric constants from perturbation theory in r²SCAN, at Γ in one to three of its cells.", "known_error": "In our tests, mostly on vacancies, H and main-group guests in oxides and nitrides, a site's thermodynamic level in HSE06 moved by 0.05 eV in VASP at the same structures (root mean square), by 0.2 in a cell four times as large, and by 0.2 with 60% more starts, which moved a mean of six sites by 0.1. Most hardly moved, and a few by 1 eV or more. Those starts moved HSE06's vertical levels by 0.4 eV, and formation energies in both HSE06 and r²SCAN by 0.2, apart from two sites in Si₃N₄. Where we compared them, HSE06's gaps of such cells lay from about 1.5 eV under measured ones (SiO₂ and AlN) to about 1 over (Nb₂O₅), so whether a level near an edge is in a real film's gap isn't settled.", "check_against_measurements": "In HSE06, eleven vertical levels in amorphous oxides were 0.9 eV from measured absorption, photoemission and detrapping energies (root mean square), which misses our bar of 0.6, though an absorption also has the attraction that these leave out. The error in a change was 1.2 eV, against 2.1 for predicting none. HSE06's thermodynamic levels in two silicate glasses failed against redox potentials in melts: under 80% of pairs were in order, and changes were worse than predicting none. A melt compensates each charge and these cells don't, and the errors follow the defect's charge, by about 1 eV for each unit.", "definitions": "A level is the Fermi level at which two relaxed charges are equal in energy, whatever barrier lies between them. A vertical level keeps the atoms of its first charge, and has no attraction between electron and hole. Each method's edges are its own highest filled and lowest empty levels of the same cell with nothing added. They can be tail states, and they and the film's own traps can lie on the miscoordinated atoms that a fast quench leaves. U is the level at which a charge gains an electron less that at which it loses one. It is given only at sites where every carrier is on or beside the defect, and the spin on the Na changes in both steps with no bond between anions made or broken, so its mean needn't be the difference of the mean levels. A carrier counts as spread if under about half of it lies in a sphere of 15 atoms' volume. So small a cell can't hold a shallow, hydrogen-like state. A state with no unpaired electron is spin-restricted. Each method has its own state of each charge, which is the lowest that it found, except that one with a spread carrier has to be 0.7 eV lower to count, and one with a carrier trapped elsewhere 0.5 eV. Charges that weren't tried can be lower, as the film itself can trap further carriers. A bond is any contact within 0.45 Å of the covalent radii's sum that no third atom bridges at over 80°. Formation energies have the Fermi level at the method's own valence edge, and exchange atoms with bcc Na and fcc Al. They leave out what the glass itself gained, where undoing the defect shows a gain. If the Na held all the change, its formal valence would be the charge plus 3. An atom's spin or share is that in its Voronoi cell.", "charges_tried": ["0", "−1", "−2"], "site": "1 of 6", "place_angstrom": [3.22, 6.97, 6.41], "bonds_of_the_Al_that_was_there_in_r2scan": "O at 1.77, O at 1.80, O at 1.84, O at 1.87, O at 1.88 Å", "the_host_cells_atoms_by_number_of_bonds_in_r2scan": {"Al": {"4": 16, "5": 25, "6": 3}, "O": {"3": 57, "4": 9}}, "structure_before_relaxing_made_from_the_r2scan_host": {"lattice_angstrom": [[10.449, 0.259, -0.019], [0.262, 10.756, 0.165], [-0.018, 0.166, 10.526]], "positions_angstrom": {"Al1": [6.58, 10.98, 6.12], "Al2": [1.52, 3.31, 2.31], "Al3": [10.37, 10.93, 10.51], "Al4": [8.77, 9.14, 6.63], "Al5": [0.96, 8.06, 4.69], "Al6": [7.98, 6.15, 5.68], "Al7": [7.41, 5.79, 0.95], "Al8": [1.61, 1.05, 4.25], "Al9": [8.69, 9.91, 3.99], "Al10": [6.87, 8.11, 9.58], "Al11": [0.59, 3.12, 9.96], "Al12": [7.49, 10.69, 8.89], "Al13": [1.97, 8.17, 0.34], "Al14": [7.81, 3.78, 6.49], "Al15": [9.69, 1.61, 2.25], "Al16": [3.84, 7.44, 8.91], "Al17": [6.01, 8.2, 6.85], "Al18": [8.77, 5.45, 8.91], "Al19": [4.64, 2.1, 4.0], "Al20": [2.36, 0.94, 8.54], "Al21": [9.95, 7.95, 9.27], "Al22": [9.3, 7.01, 3.03], "Al23": [0.28, 5.63, 0.72], "Al24": [6.92, 1.86, 1.5], "Al25": [3.53, 3.02, 10.41], "Al26": [8.29, 2.46, 8.82], "Al27": [2.07, 0.73, 1.0], "Al28": [0.48, 2.52, 6.94], "Al29": [1.43, 8.69, 7.69], "Al30": [2.34, 6.33, 3.1], "Al31": [4.79, 7.46, 1.51], "Al32": [3.37, 9.71, 3.6], "Al33": [5.03, 2.28, 7.23], "Al34": [3.55, 10.23, 6.75], "Al35": [7.92, 4.07, 3.42], "Al36": [2.69, 4.0, 5.0], "Al37": [4.94, 5.2, 5.42], "Al38": [5.03, 4.35, 2.28], "Al39": [3.0, 4.25, 7.91], "Al40": [9.11, 1.53, 5.36], "Al41": [6.05, 3.78, 9.64], "Al42": [5.94, 10.16, 3.1], "Al43": [8.3, 9.64, 1.15], "O44": [1.94, 4.58, 3.37], "O45": [7.37, 9.26, 7.85], "O46": [2.87, 2.28, 4.47], "O47": [5.61, 1.81, 5.51], "O48": [8.24, 3.07, 4.85], "O49": [7.26, 5.09, 9.97], "O50": [0.45, 1.38, 5.6], "O51": [5.01, 6.96, 5.99], "O52": [10.07, 8.86, 7.75], "O53": [2.48, 8.13, 3.67], "O54": [6.75, 4.95, 2.36], "O55": [8.8, 0.74, 9.12], "O56": [8.7, 5.3, 7.07], "O57": [3.09, 5.77, 5.11], "O58": [8.58, 5.74, 4.06], "O59": [0.42, 1.44, 0.49], "O60": [3.13, 1.2, 10.1], "O61": [4.38, 0.35, 3.52], "O62": [6.9, 3.4, 7.97], "O63": [2.2, 10.81, 2.81], "O64": [1.96, 10.34, 7.85], "O65": [0.55, 2.14, 3.14], "O66": [9.4, 3.76, 9.33], "O67": [7.03, 10.84, 1.94], "O68": [7.63, 7.79, 6.01], "O69": [8.44, 10.92, 6.26], "O70": [6.68, 4.94, 5.61], "O71": [0.93, 1.95, 8.52], "O72": [2.21, 3.86, 9.5], "O73": [0.57, 3.97, 1.0], "O74": [9.1, 6.2, 1.45], "O75": [1.55, 7.63, 6.25], "O76": [3.39, 8.48, 7.52], "O77": [3.28, 6.01, 8.01], "O78": [5.64, 2.51, 2.51], "O79": [9.16, 0.23, 1.28], "O80": [1.66, 3.81, 6.61], "O81": [7.11, 9.7, 10.31], "O82": [8.29, 7.22, 9.16], "O83": [4.59, 4.06, 4.02], "O84": [6.38, 7.2, 0.72], "O85": [4.09, 6.06, 2.31], "O86": [1.51, 6.75, 1.33], "O87": [4.86, 3.98, 0.5], "O88": [5.26, 9.76, 6.36], "O89": [4.51, 3.19, 8.81], "O90": [9.11, 2.58, 7.05], "O91": [0.46, 6.75, 3.66], "O92": [5.56, 7.6, 8.55], "O93": [9.7, 9.16, 10.57], "O94": [8.35, 2.8, 2.16], "O95": [4.81, 8.87, 2.59], "O96": [3.57, 1.15, 7.28], "O97": [8.56, 8.64, 2.68], "O98": [4.19, 3.9, 6.51], "O99": [6.98, 2.36, 10.28], "O100": [3.71, 7.99, 10.61], "O101": [1.62, 10.07, 10.91], "O102": [6.21, 0.95, 7.76], "O103": [2.65, 10.26, 5.2], "O104": [9.19, 0.72, 3.74], "O105": [2.79, 2.45, 1.48], "O106": [7.01, 10.05, 4.48], "O107": [9.82, 9.03, 5.05], "O108": [10.35, 6.18, 9.54], "O109": [1.44, 7.9, 9.27], "Na110": [3.22, 6.97, 6.41]}}, "gap_in_hse06_ev": 5.67, "gap_in_r2scan_ev": 4.57, "levels": [{"charges": "0/−1", "above_valence_edge_in_hse06_ev": 1.42, "below_conduction_edge_in_hse06_ev": 4.25, "above_valence_edge_in_r2scan_ev": 0.32, "notes_on_hse06": ["Here the spin changes on the atoms beside the Na, and hardly on the Na itself."]}, {"charges": "−1/−2", "above_valence_edge_in_hse06_ev": 1.65, "below_conduction_edge_in_hse06_ev": 4.02, "above_valence_edge_in_r2scan_ev": 0.97, "notes_on_hse06": ["Here the spin changes on the atoms beside the Na, and hardly on the Na itself."]}], "vertical_levels": [{"from_charge": "−1", "to_charge": "−2", "above_valence_edge_in_hse06_ev": 3.76, "below_conduction_edge_in_hse06_ev": 1.92}], "states_in_hse06": [{"charge": "0", "unpaired_electrons": 0, "carriers": "on or beside the defect", "lowest_of_the_charges_tried_at_fermi_levels": "below 1.42 eV", "formation_energy_in_r2scan_ev": 7.65, "bonds_of_the_added_Na": "O at 2.15, O at 2.22, O at 2.38, O at 2.50, O at 2.51, O at 2.54, O at 2.71 Å", "new_bonds_between_anions": ["O57–O83 at 1.48 Å"], "other_minima": [{"uncorrected_energy_over_this_in_hse06_ev": 0.17, "unpaired_electrons": 0}, {"uncorrected_energy_over_this_in_hse06_ev": 0.3, "unpaired_electrons": 2, "carriers": "some trapped elsewhere in the film"}, {"uncorrected_energy_over_this_in_hse06_ev": 0.47, "unpaired_electrons": 2}], "unpaired_electrons_tried_in_either_method": [0, 2], "starts": {"HSE06": 5, "r²SCAN": 26}, "largest_force_ev_per_angstrom": 0.023, "relaxed_positions_of_atoms_that_moved_over_0.15_angstrom": {"Al1": [6.67, 10.85, 6.19], "Al3": [10.54, 10.88, 10.26], "Al4": [8.9, 9.22, 6.55], "Al6": [7.64, 6.19, 5.7], "Al10": [6.76, 8.05, 9.73], "Al14": [7.97, 3.7, 6.49], "Al16": [3.75, 7.56, 8.8], "Al17": [6.31, 8.18, 6.95], "Al19": [4.61, 1.8, 4.01], "Al20": [2.21, 0.85, 8.64], "Al28": [0.56, 2.61, 6.86], "Al29": [1.37, 8.79, 7.79], "Al30": [2.16, 6.35, 2.91], "Al33": [4.88, 2.1, 7.28], "Al34": [3.76, 10.18, 6.65], "Al35": [7.75, 4.12, 3.63], "Al37": [5.16, 5.02, 5.83], "Al42": [6.02, 10.01, 3.05], "Al43": [8.42, 9.73, 1.08], "O45": [7.42, 9.44, 7.68], "O47": [5.47, 1.6, 5.54], "O48": [8.56, 3.1, 4.86], "O51": [5.83, 6.59, 6.17], "O56": [8.48, 5.34, 7.06], "O57": [3.7, 5.52, 4.78], "O58": [8.37, 5.86, 4.09], "O59": [0.56, 1.44, 0.27], "O61": [4.42, 0.2, 3.39], "O64": [1.19, 10.42, 8.67], "O68": [7.86, 7.88, 5.98], "O70": [6.75, 4.47, 5.35], "O71": [1.17, 2.23, 8.4], "O72": [2.28, 4.02, 9.57], "O75": [1.56, 7.84, 6.32], "O76": [3.23, 8.99, 7.82], "O77": [3.55, 6.03, 7.97], "O78": [5.53, 2.64, 2.73], "O79": [9.27, 0.31, 1.14], "O80": [1.66, 3.99, 6.49], "O83": [4.46, 4.45, 4.1], "O85": [3.93, 5.99, 2.16], "O88": [5.32, 9.52, 6.23], "O90": [9.26, 2.59, 7.09], "O92": [5.52, 7.84, 8.55], "O94": [8.23, 2.83, 2.27], "O96": [3.4, 0.98, 7.31], "O98": [4.15, 3.75, 6.54], "O101": [1.67, 9.97, 11.16], "O102": [6.07, 0.86, 7.78], "O107": [9.89, 9.15, 4.98], "Na110": [3.62, 7.44, 5.9]}}, {"charge": "−1", "unpaired_electrons": 1, "carriers": "on or beside the defect", "lowest_of_the_charges_tried_at_fermi_levels": "above 1.42 eV and below 1.65 eV", "formation_energy_in_r2scan_ev": 7.97, "correction_included_in_hse06_ev": 0.14, "bonds_of_the_added_Na": "O at 2.11, O at 2.14, O at 2.33, O at 2.46, O at 2.52, O at 2.60, O at 2.62 Å", "atoms_with_most_spin": [{"atom": "O57", "spin": 0.63, "from_the_added_atom_angstrom": 2.1, "bonds": "Al at 1.83, Al at 1.87, Na at 2.11 Å"}, {"atom": "O83", "spin": 0.32, "from_the_added_atom_angstrom": 4.0, "bonds": "Al at 1.85, Al at 1.88, Al at 2.03, Al at 2.18 Å"}], "other_minima": [{"uncorrected_energy_over_this_in_hse06_ev": 0.22, "unpaired_electrons": 1, "carriers": "some trapped elsewhere in the film"}, {"uncorrected_energy_over_this_in_hse06_ev": 3.93, "unpaired_electrons": 1, "carriers": "some trapped elsewhere in the film"}], "unpaired_electrons_tried_in_either_method": [1], "starts": {"HSE06": 5, "r²SCAN": 17}, "largest_force_ev_per_angstrom": 0.018, "relaxed_positions_of_atoms_that_moved_over_0.15_angstrom": {"Al3": [10.53, 10.88, 10.27], "Al6": [7.57, 6.18, 5.69], "Al10": [6.75, 8.06, 9.72], "Al16": [3.73, 7.6, 8.84], "Al17": [6.27, 8.17, 6.93], "Al20": [2.2, 0.86, 8.63], "Al28": [0.54, 2.61, 6.84], "Al29": [1.36, 8.82, 7.83], "Al30": [2.21, 6.36, 2.99], "Al33": [4.9, 2.15, 7.3], "Al34": [3.75, 10.23, 6.66], "Al35": [7.74, 4.11, 3.63], "Al37": [5.03, 5.03, 5.6], "Al39": [2.91, 4.47, 7.86], "O45": [7.41, 9.39, 7.71], "O47": [5.47, 1.66, 5.54], "O48": [8.51, 3.08, 4.86], "O51": [5.76, 6.61, 6.08], "O56": [8.43, 5.35, 7.07], "O57": [3.38, 5.67, 5.02], "O58": [8.38, 5.86, 4.1], "O59": [0.54, 1.44, 0.28], "O64": [1.17, 10.43, 8.7], "O68": [7.83, 7.87, 5.98], "O70": [6.72, 4.5, 5.32], "O71": [1.12, 2.21, 8.39], "O75": [1.55, 7.91, 6.34], "O76": [3.22, 9.05, 7.87], "O77": [3.43, 6.1, 8.04], "O79": [9.25, 0.32, 1.14], "O80": [1.64, 3.98, 6.47], "O88": [5.3, 9.54, 6.23], "O89": [4.61, 2.99, 8.89], "O92": [5.5, 7.82, 8.55], "O96": [3.39, 1.02, 7.31], "O101": [1.64, 9.97, 11.19], "O102": [6.06, 0.84, 7.75], "Na110": [3.63, 7.54, 5.97]}}, {"charge": "−2", "unpaired_electrons": 0, "lowest_of_the_charges_tried_at_fermi_levels": "above 1.65 eV", "formation_energy_in_r2scan_ev": 8.93, "correction_included_in_hse06_ev": 0.72, "bonds_of_the_added_Na": "O at 2.08, O at 2.11, O at 2.31, O at 2.40, O at 2.46, O at 2.69, O at 2.74 Å", "unpaired_electrons_tried_in_either_method": [0], "starts": {"HSE06": 2, "r²SCAN": 8}, "largest_force_ev_per_angstrom": 0.019, "relaxed_positions_of_atoms_that_moved_over_0.15_angstrom": {"Al3": [10.54, 10.9, 10.29], "Al6": [7.53, 6.2, 5.67], "Al10": [6.77, 8.09, 9.7], "Al16": [3.73, 7.62, 8.89], "Al17": [6.24, 8.18, 6.92], "Al20": [2.2, 0.89, 8.62], "Al28": [0.54, 2.64, 6.82], "Al29": [1.36, 8.86, 7.89], "Al30": [2.38, 6.3, 3.24], "Al33": [4.89, 2.2, 7.26], "Al34": [3.74, 10.24, 6.68], "Al35": [7.73, 4.13, 3.62], "Al39": [2.9, 4.52, 7.82], "O47": [5.49, 1.7, 5.53], "O48": [8.45, 3.07, 4.85], "O51": [5.72, 6.65, 6.01], "O56": [8.39, 5.37, 7.07], "O57": [3.26, 5.77, 4.94], "O58": [8.38, 5.87, 4.1], "O59": [0.57, 1.43, 0.24], "O64": [1.17, 10.46, 8.72], "O68": [7.82, 7.88, 6.0], "O70": [6.68, 4.55, 5.28], "O71": [1.1, 2.22, 8.36], "O75": [1.54, 8.01, 6.39], "O76": [3.24, 9.08, 7.93], "O77": [3.4, 6.14, 8.1], "O79": [9.25, 0.34, 1.14], "O80": [1.62, 4.01, 6.46], "O88": [5.3, 9.58, 6.25], "O89": [4.61, 3.02, 8.85], "O91": [0.45, 6.74, 3.82], "O92": [5.5, 7.81, 8.55], "O96": [3.39, 1.05, 7.31], "O101": [1.66, 9.97, 11.21], "O102": [6.05, 0.86, 7.74], "Na110": [3.56, 7.46, 6.11]}}]}